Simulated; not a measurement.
{"formula": "BaGaIO6", "space_group": "P312", "property": "band gap", "method": {"name": "HSE06, without phonons or spin–orbit coupling, but for the values that name the coupling", "program": "dft", "known_error": "In our tests on crystals other than halides to which it gave 4 to 6 eV, HSE06 missed 14 measured band gaps by 0.4 eV on average, nearly always too narrow, and 28 edges of absorption by as much, either way."}, "notes": ["HSE06's band edges were sought on its k-mesh, at points where the ground state's bands lie at or near their edges, and where its own levels pointed to a narrower gap. So a place that symmetry doesn't fix is usually taken from those bands, and is only rough.", "The change that spin–orbit coupling makes to the gap is from HSE06 made self-consistent with it.", "Coordinates of k are in the reciprocal axes of the conventional cell."], "structure": {"cell": {"a": 5.163, "c": 5.813}, "sites": [["Ba", "1a", 0, 0, 0], ["Ga", "1d", "1/3", "2/3", 0.5], ["I", "1f", "2/3", "1/3", 0.5], ["O", "6l", 0.3911, 0.0144, 0.6866]], "relaxed_in": "r²SCAN", "starting_structure": "a calculated one from the Alexandria database"}, "values": {"band_gap_eV": 4.45, "gap_type": "indirect", "valence_top_at": "near k = (0.13, 0.13, 0.08)", "conduction_bottom_at": "Γ", "least_direct_gap_eV": 4.53, "least_direct_gap_at": "Γ", "band_gap_with_spin_orbit_eV": 4.44, "least_direct_gap_with_spin_orbit_eV": 4.52}, "ground_state": {"method": "r²SCAN", "program": "dft", "energy_above_hull_meV_per_atom": 0, "band_gap_eV": 3.3, "band_gap_with_spin_orbit_eV": 3.29, "magnetic_order": "none"}, "run_times": {"this_property": ["HSE06 single point with band energies, 2 runs (9 atoms): 10 s (4×4×4 k-mesh, bands at 2 k-points) and 15 s (48 k-points, bands at 1 k-point) on 16 vCPUs.", "HSE06+SOC single point with band energies (9 atoms, 48 k-points, bands at 1 k-point): 1.7 min on 16 vCPUs (Intel Xeon).", "Together these used 34 vCPU-minutes."]}}